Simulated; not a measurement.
{"formula": "KHPO3F", "space_group": "P2_1", "property": "band gap under pressure", "method": {"name": "r²SCAN, from cells of slightly less and more volume with the shape and atoms relaxed, at 0 K", "program": "dft", "known_error": "In our tests of r²SCAN on nine mostly stiff crystals without moments, the gap's dE/d ln V was on average 1.0 eV from the measured one and its dE/dP 7 meV per GPa, though a soft crystal's error per GPa can be many times that."}, "notes": ["The remaining notes are on the crystal's structure and ground state.", "The gap in r²SCAN is typically 20 to 30% too narrow, by our tests."], "structure": {"cell": {"a": 7.207, "b": 14.023, "c": 7.669, "beta": 90.55}, "sites": [["K", "2a", 0.0029, 0, 0.194], ["K", "2a", 0.3074, 0.4946, 0.2791], ["K", "2a", 0.3052, 0.7368, 0.5946], ["K", "2a", 0.3778, 0.2661, 0.9251], ["H", "2a", 0.0418, 0.3176, 0.6198], ["H", "2a", 0.0715, 0.0972, 0.5206], ["H", "2a", 0.1812, 0.8493, 0.9214], ["H", "2a", 0.3606, 0.9458, 0.4127], ["P", "2a", 0.1469, 0.7372, 0.1206], ["P", "2a", 0.1942, 0.9925, 0.7173], ["P", "2a", 0.1977, 0.2559, 0.4048], ["P", "2a", 0.4547, 0.5093, 0.7811], ["O", "2a", 0.0048, 0.2993, 0.8084], ["O", "2a", 0.0412, 0.0456, 0.6117], ["O", "2a", 0.0798, 0.3355, 0.4957], ["O", "2a", 0.0852, 0.1666, 0.3788], ["O", "2a", 0.1047, 0.9426, 0.8669], ["O", "2a", 0.2381, 0.7845, 0.9569], ["O", "2a", 0.2897, 0.6967, 0.2399], ["O", "2a", 0.3057, 0.2959, 0.2594], ["O", "2a", 0.3268, 0.9359, 0.6093], ["O", "2a", 0.3395, 0.546, 0.6331], ["O", "2a", 0.3608, 0.4631, 0.9311], ["O", "2a", 0.3784, 0.9454, 0.2818], ["F", "2a", 0.0419, 0.6495, 0.0326], ["F", "2a", 0.3144, 0.0768, 0.7965], ["F", "2a", 0.343, 0.2297, 0.5565], ["F", "2a", 0.4362, 0.0992, 0.1426]], "relaxed_in": "r²SCAN", "starting_structure": "a measured one from the Crystallography Open Database"}, "values": {"gap_slope_with_pressure_meV_per_GPa": 136, "gap_slope_with_log_volume_eV": -2.86, "least_direct_gap_slope_with_log_volume_eV": -2.86, "hydrostatic_bulk_modulus_GPa": 21.0}, "ground_state": {"method": "r²SCAN", "program": "dft", "energy_above_hull_meV_per_atom": 0, "band_gap_eV": 6.04, "magnetic_order": "none"}, "notes_on_the_results": {"notes": ["With 2% less and more volume (steps of 0.02 in ln V), and the shape and atoms relaxed, the pressure changes by +0.44 and −0.40 GPa, which is a bulk modulus of 21.0 GPa. Each 1% of volume changes a by 0.56%, b by 0.21% and c by 0.23%, and the angles too.", "The r²SCAN gap changes by +58 meV when squeezed and by −57 meV when stretched, so dE/d ln V is −2.86 eV and dE/dP is 136.2 meV per GPa.", "The gap stays direct, so the least direct gap has nearly the same slope."]}, "run_times": {"this_property": ["r²SCAN relaxation in a fixed cell, 9 runs (56 atoms, 48 k-points): from 91 s (5 steps) to 5.5 min (9 steps) on 16 vCPUs (Intel Xeon), summing to 33 min.", "r²SCAN single point with band energies, 3 runs (56 atoms, 18 k-points): from 60 s (bands at 28 k-points) to 1.7 min (bands at 46 k-points) on 16 vCPUs (Intel Xeon), summing to 4.1 min.", "Together these used 10 vCPU-hours."]}}